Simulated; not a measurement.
{"formula": "Ge2O3(SO4)", "space_group": "Pmn2_1", "property": "spontaneous polarisation and its reversal", "method": {"name": "r²SCAN+rVV10, with a search for a non-polar structure from which the Berry phase could be followed, at 0 K", "program": "The DFT code, with our own scripts for that search", "known_error": "In our tests on eight crystals a second program repeated the reference's energy within about 4 meV per atom, but those references all had sound paths to their crystals, and lay less than 200 meV per atom above them."}, "notes": ["The reference was relaxed with its symmetry held, and is given with its own axes, origin and order of sites.", "Of three far references that were found, DFT was given only the one that a learned potential, PET-OMat, chose after relaxing each itself. No value here is the potential's.", "References were sought only in the crystal's primitive cell. An antipolar order that needs a larger cell wasn't tried, and could lie far lower, even below the crystal.", "The remaining notes are on the crystal's structure and ground state.", "The gap in r²SCAN+rVV10 is typically 20 to 30% too narrow, by our tests."], "caution": "Some of these results are doubtful; see the notes after them.", "values": {"spontaneous_polarisation_μC_per_cm2": null, "switching_barrier_upper_bound_meV_per_atom": null, "polar_well_depth_upper_bound_meV_per_atom": null, "ideal_switching_field_upper_bound_MV_per_cm": null, "reference_energy_above_the_crystal_meV_per_atom": 664, "reference_structure": {"space_group": "Pmmn", "origin_choice": 2, "cell": {"a": 5.647, "b": 9.463, "c": 6.044}, "sites": [["Ge", "4e", 0.25, 0.5994, 0.0396], ["S", "2a", 0.25, 0.25, 0.5356], ["O", "2a", 0.25, 0.25, 0.2943], ["O", "2a", 0.25, 0.25, 0.7776], ["O", "2b", 0.25, 0.75, 0.8724], ["O", "4c", 0, 0, 0], ["O", "4e", 0.25, 0.6724, 0.3161]]}}, "structure": {"cell": {"a": 9.818, "b": 5.628, "c": 5.082}, "sites": [["Ge", "4b", 0.1564, 0.0608, 0], ["S", "2a", 0, 0.3915, 0.3102], ["O", "2a", 0, 0.193, 0.4874], ["O", "2a", 0, 0.6265, 0.4088], ["O", "2a", 0, 0.9258, 0.9419], ["O", "4b", 0.1246, 0.36, 0.1179], ["O", "4b", 0.2436, 0.8901, 0.2272]], "relaxed_in": "r²SCAN+rVV10", "starting_structure": "a calculated one from the Open Quantum Materials Database"}, "ground_state": {"method": "r²SCAN+rVV10", "program": "dft", "energy_above_hull_meV_per_atom": 106, "magnetic_order": "none"}, "notes_on_the_results": {"notes": ["No polarisation or barrier is given. The reference is a non-polar structure halfway to the reversed crystal, but on the way to it the gap closes, or falls under 0.15 eV, in r²SCAN+rVV10 (whose gaps are usually too narrow). Each atom is taken straight to a nearby place of its kind in the reversed copy, so routes on which a group turns far, and most on which layers slide, aren't tried.", "The reference lies so high that it says little of how firmly the crystal is polar, and no depth is given for the polar well.", "The search went on to far references, which take a large shear, or a shift of over 1.2 Å for some atom or 0.56 Å as a root mean square. Their paths' values are printed only for comparison, since a real crystal may well not switch by so long a route.", "A far one, in space group P2/c, lies 536 meV per atom above the crystal. Its unrelaxed path's barrier is 536 meV per atom, and it carries 18.4 μC/cm².", "The remaining notes are on the crystal's structure and ground state.", "The crystal's relaxation moved far from the starting structure."]}, "run_times": {"this_property": ["r²SCAN+rVV10 relaxation, 5 runs (20 atoms): from 6 s (48 k-points, 2 steps) to 14 s (36 k-points, 13 steps) on 16 vCPUs (AMD EPYC), summing to 49 s.", "r²SCAN+rVV10 single point with band energies, 4 runs (20 atoms): from 6 s (36 k-points, bands at 31 k-points) to 14 s (36 k-points, bands at 67 k-points) on 16 vCPUs (AMD EPYC), summing to 37 s.", "r²SCAN+rVV10 single point with band energies (20 atoms, 36 k-points, bands at 10 k-points): 10 s on 4 vCPUs (Intel Xeon).", "r²SCAN+rVV10 single point with Berry-phase polarisation, 15 runs (20 atoms): from 9 s to 22 s (both of those: 196 k-points) on 16 vCPUs, summing to 3.5 min.", "r²SCAN+rVV10 single point with Berry-phase polarisation, stopped by an error, 2 runs (20 atoms, 168 k-points): 37 to 50 s each on 16 vCPUs.", "The learned potential PET-OMat, screening of polarisation-switching paths (20 atoms, 3 paths): 17 s on 4 vCPUs (Intel Xeon).", "r²SCAN+rVV10 single point (20 atoms, 192 k-points): 10 s on 16 vCPUs (AMD EPYC).", "Together these used 1.8 vCPU-hours."]}}